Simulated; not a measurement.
{"formula": "SrCu2GeS4", "space_group": "Pmn2_1", "property": "relaxed structure and formation energy", "method": {"name": "r²SCAN", "program": "dft", "known_error": "On compounds other than oxides and halides in our tests, it missed measured formation enthalpies by 0.06 eV per atom and volumes by 1.6% on average. Its competing phases and elements may have used any of our builds. Put on one zero, their energies agreed within 0.13 meV per atom in nine of ten, but about one magnetic run in fifty ended in another state."}, "notes": ["A learned potential took the relaxation's first steps, and DFT finished it. No distortion of lower symmetry was looked for, except any that an order of spins or orbitals brings, so the crystal may be unstable against one.", "The hull is built from a list of measured and predicted phases of these elements, in the same method. Most of those were relaxed by a learned potential and then loosely by DFT, which in a few left the potential's cell as it was.", "In our tests the cohesive energies of 22 transition metals missed by 0.4 eV per atom on average, and a compound carries its elements' errors in proportion.", "A label such as S1 counts that element's sites, in the structure's order.", "r²SCAN puts Cu's and Ag's filled d levels too high, so such a compound's gap is typically 0.6 to 1.1 eV too narrow, and can close."], "caution": "Some of these results are doubtful; see the notes after them.", "values": {"formation_energy_eV_per_atom": -0.891, "energy_above_hull_meV_per_atom": 53, "cohesive_energy_eV_per_atom": 4.05, "band_gap_eV": 1.5, "gap_is_direct": false, "least_direct_gap_eV": 1.58, "density_g_per_cm3": 4.06, "volume_Å3_per_atom": 21.23, "magnetic_order": "none", "dimensions_of_bonding": 3, "is_polar": true, "nearest_neighbours_Å": {"Ge–S": 2.22, "Cu–S": 2.3, "Sr–S": 2.85}, "neighbours": {"Sr": "6 S at 2.85 to 3.45 Å [2 more S at 3.74 Å]", "Cu": "4 S at 2.30 to 2.38 Å [CuS₄, with angles of 99 to 136°]", "Ge": "4 S (3 at 2.22 and 1 at 2.24 Å) [GeS₄ tetrahedron, angles 102 to 113°]", "S1": "1 Ge at 2.22 Å, 2 Cu at 2.38 Å and 2 Sr at 2.95 and 3.45 Å", "S2": "1 Ge at 2.24 Å, 2 Cu at 2.36 Å and 2 Sr at 3.13 and 3.33 Å", "S3": "1 Ge at 2.22 Å, 2 Cu at 2.30 and 2.31 Å and 1 Sr at 2.85 Å"}, "shortest_distances_of_other_pairs_Å": {"Sr–Cu": 3.52, "Cu–Ge": 3.75, "Cu–Cu": 3.95}, "lowest_mixture_of_other_formulas": [{"formula": "Cu5Ge2S7", "space_group": "C2", "share_of_atoms": 0.7, "formation_energy_eV_per_atom": -0.427, "structure_is_by_analogy": true}, {"formula": "SrS", "space_group": "Fm-3m", "share_of_atoms": 0.2, "formation_energy_eV_per_atom": -2.464, "structure_is_from": "the Materials Project"}, {"formula": "Sr2GeS4", "space_group": "P2_1/m", "share_of_atoms": 0.087, "formation_energy_eV_per_atom": -1.635, "structure_is_from": "the Materials Project"}, {"formula": "Ge", "share_of_atoms": 0.013}], "energy_above_that_mixture_meV_per_atom": 44}, "measured": ["Measured on Cu2SrGeS4 (trigonal): band gap 2.8 eV.", "Measured on Cu2SrGeS4 (trigonal): density 4.12 g/cm³ (calculated from X-ray cell).", "Measured on Cu2SrGeS4 (trigonal): density 4 g/cm³ (experimental density).", "Measured on Cu2SrGeS4 (trigonal): density 4 g/cm³ (directly measured density).", "Measured on SrCu2GeS4 (P32): volume 20.81 Å³/atom (diffraction)."], "structure": {"cell": {"a": 8.662, "b": 6.229, "c": 6.295}, "sites": [["Sr", "2a", 0, 0.246, 0], ["Cu", "4b", 0.2502, 0.6912, 0.0043], ["Ge", "2a", 0, 0.8006, 0.4914], ["S", "2a", 0, 0.1542, 0.54], ["S", "2a", 0, 0.7625, 0.137], ["S", "4b", 0.1993, 0.6431, 0.6486]], "relaxed_in": "r²SCAN", "before_relaxation": {"source": "a calculated one from the Alexandria database", "space_group": "Pmn2_1", "cell": {"a": 8.67, "b": 6.317, "c": 6.358}, "sites": [["Sr", "2a", 0, 0.2339, 0], ["Cu", "4b", 0.2496, 0.6871, 0.0019], ["Ge", "2a", 0, 0.8027, 0.4899], ["S", "2a", 0, 0.1557, 0.5404], ["S", "2a", 0, 0.7631, 0.1353], ["S", "4b", 0.201, 0.6437, 0.6463]]}}, "notes_on_the_results": {"notes": ["In a separate calculation of its elastic constants at 0 K, a strain lowered the structure's energy, so it came out mechanically unstable. These values are for it undistorted.", "Through its 6 S, Sr shares edges with 4 Cu and 1 Ge, and corners with 4 Sr (Sr–S–Sr 149 to 159°), 4 Cu and 4 Ge. Through its 4 S, Cu shares edges with 2 Sr, and corners with 2 Sr, 4 Cu (Cu–S–Cu 118 to 133°) and 4 Ge. Through its 4 S, Ge shares an edge with 1 Sr, and corners with 4 Sr and 8 Cu.", "The formation energy is relative to fcc Sr (ferromagnetic in r²SCAN, unlike the real metal; the moments lower that metal by about 8 meV per Sr atom), fcc Cu, diamond Ge and orthorhombic S₈.", "The crystal lies 53 meV per atom above another structure of this formula, one from the Materials Project in space group P3_221. That structure has a formation energy of −0.944 eV per atom and 20.7 Å³ per atom, and is listed with 24 atoms in its primitive cell. On its own mesh of k-points, that structure's gap is 1.5 eV in r²SCAN. The Materials Project or the COD lists a sample in that space group.", "No moments survive from a start with parallel spins.", "The band gap is indirect, from the zone-boundary point k = (0, 0.5, 0) to Γ. The least direct gap lies at Γ. Here k is in the reciprocal axes of the conventional cell."]}, "run_times": {"relaxation_and_ground_state": ["The learned potential PET-MAD, first guess at the structure, which DFT may not use (16 atoms): 10 s on 4 vCPUs (AMD EPYC).", "r²SCAN single point, 2 runs (16 atoms): 26 s (36 k-points, spin-polarised) and 30 s (120 k-points) on 4 vCPUs (Intel Xeon).", "r²SCAN relaxation (16 atoms, 36 k-points, 5 steps): 32 s on 4 vCPUs (AMD EPYC).", "r²SCAN single point with band energies (16 atoms, 36 k-points, bands at 66 k-points): 18 s on 16 vCPUs (AMD EPYC).", "r²SCAN single point with band energies (16 atoms, 36 k-points, bands at 18 k-points): 21 s on 4 vCPUs (AMD EPYC).", "Together these used 13 vCPU-minutes."]}}